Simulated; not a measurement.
{"formula": "Ti2SbSe6", "space_group": "C2/m", "property": "magnetic ground state among collinear orders", "method": {"name": "r²SCAN+rVV10", "program": "dft", "known_error": "On metals with no moment on V to Ni or in an f shell in our tests, it told rightly whether a magnet has a net moment or is an antiferromagnet in 4 of 7, gave moments to 7 of 18 that have no magnetic order, and made weak magnets' moments several times too large. Its competing phases and elements may have used any of our builds. Put on one zero, their energies agreed within 0.13 meV per atom in nine of ten, but about one magnetic run in fifty ended in another state."}, "notes": ["The values leave out spin–orbit coupling."], "structure": {"cell": {"a": 16.59, "b": 3.631, "c": 7.496, "beta": 104.73}, "sites": [["Ti", "4i", 0.326, 0, 0.6539], ["Sb", "2a", 0, 0, 0], ["Se", "4i", 0.1699, 0, 0.1014], ["Se", "4i", 0.17, 0, 0.5882], ["Se", "4i", 0.4891, 0, 0.7265]], "relaxed_in": "r²SCAN+rVV10", "starting_structure": "a calculated one from the Alexandria database"}, "values": {"magnetic_order": "none", "kind_of_order_is_decided_in_this_method": true, "net_moment_μB_per_formula_unit": 0.0}, "ground_state": {"method": "r²SCAN+rVV10", "program": "dft", "energy_above_hull_meV_per_atom": 35}, "notes_on_the_results": {"notes": ["No lower state came from starting with parallel spins."]}}